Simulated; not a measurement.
{"material": "amorphous WO₃", "defect": "As in place of W", "method": "These results are calculated by density functional theory, in the hybrid HSE06 unless a key names another functional. The film is modelled by 6 periodic cells, with no surface, which were chosen from 7 for a low energy and a wide gap. First the learned potential PET-MAD-S 1.6 quenched them from the melt at about 70 K/ps, with springs to keep hot anions from pairing. r²SCAN then aged each by keeping whichever of over 100 local disturbances lowered it, and r²SCAN+rVV10 relaxed it to zero stress. Plain r²SCAN then relaxed its atoms once more. Each site is a random W atom of a cell. The film only relaxes about the defect, and isn't melted or annealed with it, so an impurity that was there during growth may be bonded otherwise. Our plane-wave PAW DFT code relaxed each charge at fixed volume and spin, first in r²SCAN (500 eV) from distorted starts and from the neighbouring charges' structures, and then in HSE06 (450 eV) from the best of those, at Γ. Spin–orbit coupling and zero-point motion are left out. Charged cells have Kumagai and Oba's correction, and vertical levels that of Gake et al., both in our own code, with the film's dielectric constants from perturbation theory in r²SCAN, at Γ in one to three of its cells.", "known_error": "In our tests, mostly on vacancies, H and main-group guests in oxides and nitrides, a site's thermodynamic level in HSE06 moved by 0.05 eV in VASP at the same structures (root mean square), by 0.2 in a cell four times as large, and by 0.2 with 60% more starts, which moved a mean of six sites by 0.1. Most hardly moved, and a few by 1 eV or more. Those starts moved HSE06's vertical levels by 0.4 eV, and formation energies in both HSE06 and r²SCAN by 0.2, apart from two sites in Si₃N₄. Where we compared them, HSE06's gaps of such cells lay from about 1.5 eV under measured ones (SiO₂ and AlN) to about 1 over (Nb₂O₅), so whether a level near an edge is in a real film's gap isn't settled.", "check_against_measurements": "In HSE06, eleven vertical levels in amorphous oxides were 0.9 eV from measured absorption, photoemission and detrapping energies (root mean square), which misses our bar of 0.6, though an absorption also has the attraction that these leave out. The error in a change was 1.2 eV, against 2.1 for predicting none. HSE06's thermodynamic levels in two silicate glasses failed against redox potentials in melts: under 80% of pairs were in order, and changes were worse than predicting none. A melt compensates each charge and these cells don't, and the errors follow the defect's charge, by about 1 eV for each unit.", "definitions": "A level is the Fermi level at which two relaxed charges are equal in energy, whatever barrier lies between them. A vertical level keeps the atoms of its first charge, and has no attraction between electron and hole. Each method's edges are its own highest filled and lowest empty levels of the same cell with nothing added. They can be tail states, and they and the film's own traps can lie on the miscoordinated atoms that a fast quench leaves. U is the level at which a charge gains an electron less that at which it loses one. It is given only at sites where every carrier is on or beside the defect, and the spin on the As changes in both steps with no bond between anions made or broken, so its mean needn't be the difference of the mean levels. A carrier counts as spread if under about half of it lies in a sphere of 15 atoms' volume. So small a cell can't hold a shallow, hydrogen-like state. A state with no unpaired electron is spin-restricted. Each method has its own state of each charge, which is the lowest that it found, except that one with a spread carrier has to be 0.7 eV lower to count, and one with a carrier trapped elsewhere 0.5 eV. Charges that weren't tried can be lower, as the film itself can trap further carriers. A bond is any contact within 0.45 Å of the covalent radii's sum that no third atom bridges at over 80°. Formation energies have the Fermi level at the method's own valence edge, and exchange atoms with black As and bcc W. They leave out what the glass itself gained, where undoing the defect shows a gain. If the As held all the change, its formal valence would be the charge plus 6. An atom's spin or share is that in its Voronoi cell.", "charges_tried": ["0", "−1", "−2", "−3"], "site": "6 of 6", "place_angstrom": [4.38, 12.97, 6.67], "bonds_of_the_W_that_was_there_in_r2scan": "O at 1.69, O at 1.84, O at 1.86, O at 1.86, O at 2.19 Å", "the_host_cells_atoms_by_number_of_bonds_in_r2scan": {"O": {"1": 21, "2": 57, "3": 3}, "W": {"4": 4, "5": 10, "6": 13}}, "structure_before_relaxing_made_from_the_r2scan_host": {"lattice_angstrom": [[12.818, -0.626, 0.386], [-0.634, 13.418, -0.146], [0.397, -0.143, 13.068]], "positions_angstrom": {"O1": [1.51, 5.16, 4.54], "O2": [4.55, 10.48, 3.05], "O3": [9.74, 9.79, 2.03], "O4": [10.99, 12.22, 1.37], "O5": [0.11, 6.34, 6.6], "O6": [12.67, 10.28, 1.4], "O7": [3.08, 13.55, 7.87], "O8": [0.74, 8.16, 2.77], "O9": [7.07, 10.0, 2.17], "O10": [9.64, 12.09, 12.38], "O11": [1.46, 9.26, 10.87], "O12": [0.06, 8.62, 5.39], "O13": [5.07, 10.85, 0.42], "O14": [7.03, 4.53, 1.47], "O15": [9.37, 3.43, 2.21], "O16": [4.3, 1.3, 5.7], "O17": [1.73, 8.74, 7.62], "O18": [1.25, 0.39, 7.02], "O19": [3.68, 3.66, 4.48], "O20": [5.0, 13.12, 2.47], "O21": [11.99, 0.79, 12.95], "O22": [4.02, 8.7, 11.58], "O23": [7.78, 6.25, 3.57], "O24": [12.68, 12.21, 3.57], "O25": [4.4, 11.35, 11.08], "O26": [12.05, 1.22, 8.35], "O27": [1.98, 10.83, 3.9], "O28": [2.11, 11.34, 6.67], "O29": [3.83, 9.26, 5.94], "O30": [6.47, 2.17, 0.2], "O31": [-1.19, 9.17, 7.66], "O32": [0.16, 3.59, 6.24], "O33": [1.64, 0.34, 9.79], "O34": [12.13, 8.07, 13.01], "O35": [10.97, 7.43, 2.47], "O36": [5.68, 8.25, 3.86], "O37": [4.65, 11.35, 7.49], "O38": [1.65, 1.95, 4.9], "O39": [4.26, 2.11, 2.54], "O40": [10.07, 9.41, 12.48], "O41": [11.84, 9.55, 3.78], "O42": [2.25, 11.33, 9.26], "O43": [6.48, 0.33, 7.08], "O44": [8.61, 3.79, -0.59], "O45": [3.12, 0.14, 3.64], "O46": [8.27, 9.63, 4.52], "O47": [7.62, 7.46, 6.26], "O48": [11.5, 10.67, 6.2], "O49": [10.76, 1.0, 2.56], "O50": [3.85, 9.32, 8.99], "O51": [3.88, 8.53, 1.45], "O52": [2.83, 11.77, 1.5], "O53": [11.77, -0.79, 10.61], "O54": [11.85, 0.47, 5.69], "O55": [2.2, 6.17, 1.03], "O56": [5.01, 5.5, 3.34], "O57": [4.21, 12.28, 4.95], "O58": [10.28, 10.19, 9.89], "O59": [10.66, 4.45, 6.4], "O60": [8.38, 12.39, 1.83], "O61": [3.65, 6.07, 6.01], "O62": [10.01, 11.61, 3.8], "O63": [8.9, 14.14, 9.65], "O64": [2.97, 7.12, 3.47], "O65": [6.19, 7.43, 1.42], "O66": [2.41, 10.97, 12.31], "O67": [12.0, 5.85, 4.47], "O68": [-0.27, 11.7, 8.21], "O69": [11.75, 3.27, 4.19], "O70": [9.22, 2.01, 4.72], "O71": [12.84, 6.61, 9.52], "O72": [7.07, 1.95, 2.59], "O73": [10.3, 7.69, 5.16], "O74": [7.84, -1.38, 4.37], "O75": [8.83, 7.29, 0.8], "O76": [4.69, 13.44, 13.09], "O77": [9.98, 12.03, 7.99], "O78": [1.44, 8.76, 0.42], "O79": [9.42, 1.2, 13.67], "O80": [9.31, 9.51, 7.31], "O81": [12.42, 10.51, 11.88], "W82": [10.42, 0.08, 0.76], "W83": [8.84, 8.55, 5.81], "W84": [10.17, 8.3, 1.12], "W85": [11.03, 10.37, 7.79], "W86": [3.24, 5.53, 4.47], "W87": [8.04, 2.96, 0.77], "W88": [10.68, 10.76, 11.52], "W89": [5.53, 9.05, 2.37], "W90": [1.42, 12.69, 8.39], "W91": [2.29, 7.68, 1.8], "W92": [10.35, 13.43, 9.11], "W93": [3.25, 9.88, 10.64], "W94": [8.23, 11.22, 3.16], "W95": [5.67, 1.24, 1.8], "W96": [0.79, 9.82, 12.6], "W97": [4.19, 11.71, 12.94], "W98": [12.21, 4.47, 5.7], "W99": [10.27, 2.46, 3.47], "W100": [3.35, 1.84, 4.35], "W101": [12.07, 7.75, 4.24], "W102": [3.25, 11.8, 3.35], "W103": [0.23, 1.73, 6.3], "W104": [11.56, 11.19, 2.84], "W105": [6.52, 5.95, 2.47], "W106": [3.18, 10.04, 7.29], "W107": [0.15, 7.91, 7.59], "As108": [4.38, 12.97, 6.67]}}, "gap_in_hse06_ev": 3.77, "gap_in_r2scan_ev": 2.73, "levels": [{"charges": "0/−1", "above_valence_edge_in_hse06_ev": 1.24, "below_conduction_edge_in_hse06_ev": 2.52, "above_valence_edge_in_r2scan_ev": 0.43, "notes_on_hse06": ["Here the spin changes on the atoms beside the As, and hardly on the As itself."]}, {"charges": "−1/−2", "above_valence_edge_in_hse06_ev": 3.37, "below_conduction_edge_in_hse06_ev": 0.4, "above_valence_edge_in_r2scan_ev": 2.65, "notes_on_hse06": ["Here a carrier lies mainly on the film's atoms beyond the defect's first neighbours at charge −2, in a trap that the film has anyway or that the defect made."]}, {"charges": "−2/−3", "above_valence_edge_in_hse06_ev": 4.17, "below_conduction_edge_in_hse06_ev": -0.41, "above_valence_edge_in_r2scan_ev": 3.22, "notes_on_hse06": ["Here it lies above the conduction edge, so charge −3 is at best metastable.", "Here a carrier lies mainly on the film's atoms beyond the defect's first neighbours at charge −2, in a trap that the film has anyway or that the defect made."]}], "vertical_levels": [{"from_charge": "0", "to_charge": "−1", "above_valence_edge_in_hse06_ev": 3.02, "below_conduction_edge_in_hse06_ev": 0.75}, {"from_charge": "−3", "to_charge": "−2", "above_valence_edge_in_hse06_ev": 1.48, "below_conduction_edge_in_hse06_ev": 2.29}], "states_in_hse06": [{"charge": "0", "unpaired_electrons": 1, "carriers": "on or beside the defect", "lowest_of_the_charges_tried_at_fermi_levels": "below 1.24 eV", "formation_energy_in_r2scan_ev": 5.91, "bonds_of_the_added_As": "O at 1.66, O at 1.68, O at 1.68, O at 1.74 Å", "atoms_with_most_spin": [{"atom": "O43", "spin": 0.96, "from_the_added_atom_angstrom": 1.7, "bonds": "As at 1.74 Å"}], "unpaired_electrons_tried_in_either_method": [1], "starts": {"HSE06": 3, "r²SCAN": 9}, "largest_force_ev_per_angstrom": 0.029, "relaxed_positions_of_atoms_that_moved_over_0.15_angstrom": {"O1": [1.31, 5.34, 4.62], "O5": [-0.16, 6.31, 6.72], "O7": [3.18, 13.3, 7.49], "O13": [5.08, 10.69, 0.4], "O14": [7.02, 4.5, 1.28], "O16": [4.64, 2.08, 5.03], "O17": [1.59, 8.54, 7.76], "O18": [1.28, 0.24, 6.96], "O19": [2.98, 3.74, 3.4], "O21": [12.13, 0.78, 13.0], "O23": [7.6, 6.06, 3.55], "O25": [4.45, 11.17, 11.03], "O26": [12.31, 1.22, 8.38], "O27": [2.0, 10.97, 3.81], "O28": [2.06, 11.02, 6.61], "O29": [3.64, 8.81, 6.0], "O30": [6.6, 2.09, 0.0], "O33": [1.93, 0.23, 9.6], "O37": [4.64, 11.0, 7.31], "O38": [1.89, 1.98, 5.08], "O39": [4.37, 2.07, 2.16], "O42": [2.31, 11.18, 9.15], "O43": [6.44, 0.06, 6.96], "O44": [8.7, 3.78, -0.72], "O45": [3.15, 0.25, 3.48], "O46": [8.19, 9.75, 4.59], "O50": [3.82, 9.13, 8.98], "O53": [11.96, -0.77, 10.63], "O54": [12.02, 0.45, 5.67], "O56": [4.9, 5.44, 3.1], "O57": [4.16, 12.43, 4.98], "O59": [10.54, 4.26, 6.44], "O61": [3.78, 5.41, 5.73], "O63": [9.17, 14.29, 9.7], "O67": [11.77, 5.88, 4.59], "O71": [12.56, 6.58, 9.64], "O72": [7.15, 1.92, 2.41], "O73": [10.21, 7.84, 5.17], "O76": [4.88, 13.28, 12.94], "O77": [10.1, 12.13, 8.04], "W83": [8.77, 8.68, 5.86], "W86": [3.03, 5.45, 4.22], "W87": [8.1, 2.97, 0.62], "W90": [1.5, 12.5, 8.24], "W92": [10.56, 13.5, 9.15], "W95": [5.79, 1.17, 1.6], "W97": [4.27, 11.6, 12.87], "W98": [12.07, 4.42, 5.76], "W100": [3.35, 2.01, 3.97], "W103": [0.41, 1.69, 6.27], "W105": [6.44, 5.86, 2.34], "W106": [3.08, 9.73, 7.29], "W107": [-0.05, 7.84, 7.71], "As108": [4.38, 12.51, 6.62]}}, {"charge": "−1", "unpaired_electrons": 0, "lowest_of_the_charges_tried_at_fermi_levels": "above 1.24 eV and below 3.37 eV", "formation_energy_in_r2scan_ev": 6.33, "correction_included_in_hse06_ev": 0.12, "bonds_of_the_added_As": "O at 1.59, O at 1.72, O at 1.73, O at 1.74 Å", "unpaired_electrons_tried_in_either_method": [0], "starts": {"HSE06": 1, "r²SCAN": 7}, "largest_force_ev_per_angstrom": 0.036, "relaxed_positions_of_atoms_that_moved_over_0.15_angstrom": {"O1": [1.3, 5.3, 4.57], "O5": [-0.12, 6.3, 6.69], "O7": [3.15, 13.24, 7.43], "O8": [0.66, 8.04, 2.84], "O13": [5.1, 10.6, 0.42], "O14": [7.02, 4.5, 1.26], "O16": [4.59, 2.05, 5.0], "O17": [1.59, 8.52, 7.8], "O18": [1.24, 0.22, 6.91], "O19": [2.96, 3.71, 3.33], "O21": [12.14, 0.79, 13.03], "O22": [3.97, 8.52, 11.56], "O23": [7.58, 6.05, 3.53], "O25": [4.45, 11.13, 11.06], "O26": [12.3, 1.22, 8.37], "O27": [2.01, 10.93, 3.79], "O28": [1.96, 10.96, 6.63], "O29": [3.57, 8.79, 5.97], "O30": [6.59, 2.09, -0.01], "O33": [1.93, 0.27, 9.54], "O37": [4.59, 10.98, 7.26], "O38": [1.84, 1.96, 5.02], "O39": [4.37, 2.04, 2.13], "O42": [2.31, 11.2, 9.18], "O43": [6.53, 0.03, 7.04], "O44": [8.69, 3.77, -0.74], "O45": [3.13, 0.22, 3.43], "O46": [8.2, 9.75, 4.58], "O50": [3.79, 9.12, 8.98], "O53": [11.97, -0.76, 10.63], "O56": [4.88, 5.41, 3.06], "O57": [4.05, 12.36, 5.03], "O59": [10.55, 4.26, 6.45], "O61": [3.76, 5.34, 5.69], "O63": [9.19, 14.29, 9.7], "O67": [11.77, 5.87, 4.59], "O70": [9.13, 2.12, 4.61], "O71": [12.53, 6.55, 9.63], "O72": [7.16, 1.91, 2.39], "O73": [10.21, 7.84, 5.17], "O76": [4.98, 13.21, 12.96], "O77": [10.1, 12.12, 8.04], "W83": [8.78, 8.69, 5.87], "W86": [3.01, 5.41, 4.18], "W87": [8.09, 2.96, 0.61], "W90": [1.56, 12.52, 8.21], "W92": [10.57, 13.49, 9.14], "W93": [3.25, 9.72, 10.63], "W95": [5.8, 1.13, 1.6], "W97": [4.3, 11.55, 12.92], "W98": [12.08, 4.41, 5.77], "W100": [3.32, 1.98, 3.92], "W103": [0.39, 1.67, 6.24], "W105": [6.43, 5.86, 2.31], "W106": [3.1, 9.76, 7.26], "W107": [-0.03, 7.83, 7.71], "As108": [4.57, 12.6, 6.67]}}, {"charge": "−2", "unpaired_electrons": 1, "carriers": "some trapped elsewhere in the film", "lowest_of_the_charges_tried_at_fermi_levels": "above 3.37 eV", "formation_energy_in_r2scan_ev": 8.98, "correction_included_in_hse06_ev": 0.18, "bonds_of_the_added_As": "O at 1.59, O at 1.72, O at 1.73, O at 1.73 Å", "atoms_with_most_spin": [{"atom": "W96", "spin": 0.6, "from_the_added_atom_angstrom": 7.6, "bonds": "O at 1.81, O at 1.90, O at 1.94, O at 1.94, O at 2.06, O at 2.07 Å"}], "unpaired_electrons_tried_in_either_method": [1], "starts": {"HSE06": 2, "r²SCAN": 13}, "largest_force_ev_per_angstrom": 0.015, "relaxed_positions_of_atoms_that_moved_over_0.15_angstrom": {"O1": [1.27, 5.29, 4.53], "O5": [-0.08, 6.3, 6.69], "O7": [3.14, 13.28, 7.44], "O8": [0.64, 7.99, 2.85], "O10": [9.75, 12.2, 12.37], "O13": [5.11, 10.59, 0.42], "O14": [7.02, 4.5, 1.26], "O16": [4.6, 2.1, 4.97], "O17": [1.59, 8.55, 7.79], "O18": [1.23, 0.23, 6.91], "O19": [2.94, 3.71, 3.29], "O21": [12.16, 0.83, 13.08], "O22": [3.97, 8.5, 11.55], "O23": [7.58, 6.02, 3.56], "O25": [4.52, 11.11, 11.05], "O26": [12.3, 1.24, 8.35], "O27": [2.03, 10.94, 3.79], "O28": [1.95, 10.99, 6.64], "O29": [3.58, 8.83, 5.98], "O30": [6.61, 2.1, -0.02], "O33": [1.92, 0.31, 9.54], "O35": [10.86, 7.4, 2.57], "O37": [4.59, 11.03, 7.27], "O38": [1.84, 1.96, 5.0], "O39": [4.37, 2.05, 2.09], "O43": [6.51, 0.08, 7.05], "O44": [8.71, 3.78, -0.73], "O45": [3.14, 0.23, 3.41], "O47": [7.58, 7.59, 6.35], "O50": [3.78, 9.15, 8.99], "O51": [3.85, 8.53, 1.61], "O52": [2.99, 11.81, 1.44], "O53": [11.91, -0.7, 10.61], "O56": [4.88, 5.4, 3.06], "O57": [4.05, 12.41, 5.03], "O59": [10.57, 4.23, 6.5], "O61": [3.72, 5.37, 5.67], "O63": [9.15, 14.34, 9.64], "O67": [11.73, 5.85, 4.61], "O70": [9.09, 2.15, 4.64], "O71": [12.53, 6.58, 9.58], "O72": [7.16, 1.93, 2.38], "O73": [10.21, 7.83, 5.24], "O76": [5.0, 13.22, 12.95], "O77": [10.08, 12.15, 8.01], "O79": [9.55, 1.24, 13.6], "O80": [9.26, 9.65, 7.37], "W83": [8.78, 8.69, 5.89], "W86": [2.99, 5.43, 4.15], "W87": [8.1, 2.96, 0.61], "W90": [1.54, 12.54, 8.22], "W92": [10.53, 13.53, 9.11], "W95": [5.8, 1.14, 1.58], "W97": [4.32, 11.54, 12.91], "W98": [12.09, 4.41, 5.79], "W100": [3.31, 2.0, 3.89], "W103": [0.39, 1.68, 6.23], "W105": [6.43, 5.84, 2.33], "W106": [3.11, 9.8, 7.27], "W107": [-0.03, 7.86, 7.67], "As108": [4.55, 12.64, 6.67]}}, {"charge": "−3", "unpaired_electrons": 0, "carriers": "on or beside the defect", "formation_energy_in_r2scan_ev": 12.2, "correction_included_in_hse06_ev": 0.55, "bonds_of_the_added_As": "O at 1.61, O at 1.94, O at 2.02 Å", "other_minima": [{"uncorrected_energy_over_this_in_hse06_ev": -0.19, "unpaired_electrons": 2, "carriers": "some trapped elsewhere in the film"}], "unpaired_electrons_tried_in_either_method": [0, 2], "starts": {"HSE06": 2, "r²SCAN": 19}, "largest_force_ev_per_angstrom": 0.037, "relaxed_positions_of_atoms_that_moved_over_0.15_angstrom": {"O1": [1.27, 5.21, 4.42], "O7": [3.31, 13.43, 8.01], "O8": [0.62, 8.01, 2.82], "O13": [5.14, 10.47, 0.41], "O14": [7.01, 4.51, 1.26], "O16": [4.7, 2.02, 4.83], "O18": [1.46, 0.34, 7.05], "O19": [2.97, 3.66, 3.19], "O21": [12.12, 0.79, 13.07], "O22": [3.84, 8.41, 11.54], "O23": [7.58, 6.08, 3.51], "O25": [4.46, 10.98, 11.07], "O26": [12.39, 1.23, 8.4], "O28": [2.08, 11.24, 6.79], "O29": [3.75, 9.13, 5.96], "O30": [6.6, 2.13, -0.04], "O33": [1.79, 0.25, 9.77], "O37": [4.75, 11.12, 7.54], "O38": [1.95, 1.99, 5.03], "O39": [4.39, 1.99, 2.0], "O42": [2.34, 11.19, 9.33], "O43": [6.48, -0.34, 9.31], "O44": [8.73, 3.79, -0.7], "O45": [3.07, 0.23, 3.29], "O46": [8.19, 9.74, 4.59], "O47": [7.59, 7.61, 6.4], "O50": [3.75, 9.06, 8.98], "O52": [3.0, 11.8, 1.32], "O54": [12.15, 0.36, 5.74], "O56": [4.86, 5.42, 3.01], "O57": [3.95, 12.31, 4.95], "O59": [10.63, 4.27, 6.54], "O61": [3.7, 5.24, 5.6], "O63": [9.23, 14.38, 9.58], "O67": [11.75, 5.84, 4.59], "O70": [9.08, 2.11, 4.67], "O72": [7.18, 1.86, 2.35], "O73": [10.18, 7.81, 5.17], "O75": [8.88, 7.32, 0.65], "O76": [5.18, 13.11, 12.92], "O77": [10.12, 12.15, 8.01], "W83": [8.79, 8.7, 5.89], "W85": [11.15, 10.45, 7.82], "W86": [2.99, 5.35, 4.07], "W87": [8.08, 2.97, 0.62], "W90": [1.76, 12.65, 8.39], "W92": [10.6, 13.51, 9.11], "W93": [3.19, 9.66, 10.6], "W95": [5.83, 1.05, 1.55], "W97": [4.38, 11.47, 12.91], "W100": [3.35, 1.94, 3.83], "W103": [0.54, 1.68, 6.29], "W105": [6.42, 5.89, 2.29], "As108": [5.25, 12.99, 7.67]}}]}